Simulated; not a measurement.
{"formula": "NaCl", "space_group": "Fm-3m", "property": "the optical frequencies, with the atoms that move in each", "method": {"name": "lattice dynamics at Γ, starting from the crystal as relaxed in BEEF-vdW", "program": "VASP 6.6.1", "run_in": "BEEF-vdW", "as_run": ["VASP calculated the vibrations at Γ from displacements in BEEF-vdW, for the relaxed crystal."], "in_general": "The harmonic frequencies at the zone centre of the primitive cell are calculated in the ground state's own method and magnetic order, for a metal or an insulator. They leave out the longitudinal shift, anharmonicity and the rest of the zone, so they can't show that a crystal is stable. Against 15 or more crystals' measurements, r²SCAN's and HSE06's highest frequency was typically 2 or 3% off, more if soft. Our DFT code gives the force constants, or VASP the forces on displaced atoms, from which our own scripts take them. The scripts impose the crystal's symmetry and the acoustic sum rule, and find the modes."}, "notes": ["VASP calculated the vibrations at Γ from displacements in BEEF-vdW, for the relaxed crystal."], "values": {"lowest_optical_vibration_at_Γ_in_cm⁻¹": 156, "highest_vibration_at_Γ_without_the_longitudinal_shift_in_cm⁻¹": 156}, "structure": {"cell": {"a": 5.709}, "sites": [["Na", "4a", 0, 0, 0], ["Cl", "4b", 0.5, 0.5, 0.5]], "relaxed_in": "BEEF-vdW", "starting_structure": "a measured one from the Crystallography Open Database"}, "notes_on_the_results": {"notes": ["Optical vibrations at Γ in cm⁻¹: 156 (×3). Its kinetic energy is 61% Na and 39% Cl. In a polar crystal these are the transverse frequencies.", "Each element's frequency in cm⁻¹, if one of its atoms moved in every primitive cell, all in step, with the other atoms held, as a root mean square over sites and directions: Na 122 and Cl 98. The root mean square of all the frequencies at Γ, with the three acoustic ones as zero, is 110 cm⁻¹."]}, "run_times": {"this_calculation": ["VASP, BEEF-vdW forces in one displaced cell for Γ phonons, 2 runs (2 atoms, 6×6×6 k-mesh): 14 to 21 s each on 16 vCPUs."]}}